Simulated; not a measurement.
{"formula": "Ca2CoRh2Ir2B4", "space_group": "Fmmm", "property": "electric field gradients and quadrupole couplings", "method": {"name": "r²SCAN", "program": "dft", "known_error": "These runs use's own PAW data, which differ from the ground state's."}, "notes": ["The gradients are for atoms at rest. Vzz is the tensor's principal value of largest size. A coupling is the size of eQVzz/h, for the isotope's tabulated quadrupole moment Q (Stone, IAEA, INDC(NDS)-0833, 2021).", "Spin–orbit coupling is left out, which can move the gradients at and beside Ir. In our tests it moved some heavy elements' by next to nothing, and Bi's in Bi₂Se₃ by over half.", "The remaining notes are on the crystal's structure and ground state.", "r²SCAN puts the magnetic metals Cr, Fe and Co too low in energy beside many of their compounds, so one that has been made can seem unstable, most of all where that element is among its competing phases."], "caution": "Some of these results are doubtful; see the notes after them.", "structure": {"cell": {"a": 5.494, "b": 9.342, "c": 11.193}, "sites": [["Ca", "8i", 0, 0, 0.3605], ["Co", "4a", 0, 0, 0], ["Rh", "8f", 0.25, 0.25, 0.25], ["Ir", "8e", 0.25, 0.25, 0], ["B", "16m", 0, 0.1528, 0.1281]], "relaxed_in": "r²SCAN", "starting_structure": "a calculated one from the Open Quantum Materials Database"}, "values": {"sites": {"Ca": {"Vzz_1e21_V_per_m2": -3.46, "asymmetry": 0.75, "isotope": "43Ca", "quadrupole_coupling_size_MHz": 3.41, "highest_NQR_line_MHz": 0.687}, "Co": {"Vzz_1e21_V_per_m2": -2.94, "asymmetry": 0.52, "isotope": "59Co", "quadrupole_coupling_size_MHz": 29.9, "highest_NQR_line_MHz": 6.22}, "Rh": {"Vzz_1e21_V_per_m2": 9.11, "asymmetry": 0.3}, "Ir": {"Vzz_1e21_V_per_m2": 17.2, "asymmetry": 0.23, "Vzz_axis": "at 86° to its shortest bond (to B)", "isotope": "191Ir", "quadrupole_coupling_size_MHz": 339, "highest_NQR_line_MHz": 171}, "B": {"Vzz_1e21_V_per_m2": 0.74, "asymmetry": 0.72, "isotope": "11B", "quadrupole_coupling_size_MHz": 0.725, "highest_NQR_line_MHz": 0.393}}}, "ground_state": {"method": "r²SCAN", "program": "dft", "energy_above_hull_meV_per_atom": 79, "magnetic_order": "none"}, "notes_on_the_results": {"notes": ["By Löwdin's projections in the DFT code, Ir's d orbitals hold 7.90 electrons, and dxy + dx²−y² − (dxz + dyz)/2 − dz² is −0.39, with z along the axis of Vzz. These counts move charge from anions to cations, so they compare only between sites with like neighbours, and to about 0.03 electron. A positive imbalance makes Vzz more positive, but uneven p orbitals, which aren't counted, often outweigh it.", "The gradient at Ir is less sure than the known error says.", "At Ca, Co, Rh and B, a coarser mesh of k-points may change the gradient by up to a quarter, or by 0.04 × 10²¹ V/m² where it is small."]}, "run_times": {"this_property": ["r²SCAN single point with electric field gradients (11 atoms, 1,372 k-points): 49 s on 4 vCPUs (Intel Xeon).", "r²SCAN single point with electric field gradients on a coarser k-mesh as a check (11 atoms, 9×9×9 k-mesh): 31 s on 4 vCPUs (Intel Xeon).", "r²SCAN single point (11 atoms, 9×9×9 k-mesh): 12 s on 16 vCPUs (AMD EPYC).", "Together these used 8.5 vCPU-minutes."]}}